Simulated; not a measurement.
{"material": "Pb(001) on TiB(210) (FeB structure)", "family": "metal films on borides", "design": {"metal": "Pb(001)", "substrate": "TiB(210)"}, "interface": "Pb(001) on TiB(210) (FeB structure)", "metal_structure": "fcc", "model": "A clean film on a clean face, at 0 K. It is strained to a common cell with at least six of its atoms to a layer, and never to a smaller one or a multiple of that, even where the two lattices match, so it usually meets the face at many different sites. The work of adhesion is the work to part them, or twice the metal's surface energy if that is less. The contact angle follows from it by the Young–Dupré equation.", "method": "r²SCAN+rVV10 with PAW at 450 eV, in the DFT code. The learned potential PET-MAD searched for the face's reconstruction and the film's placing, and DFT relaxed the lowest that it found, with the ceramic's lower half held and the film's outer layers rigid. There is no dipole correction. Each material's crystal and surface energy, and an insulator's band edges, were calculated once beforehand, and aren't among this design's timed runs.", "check_against_measurements": {"summary": "The work of adhesion was compared with published wetting, mostly read at second hand (Samsonov 1973, Passerone 2006 and 2007, and others). Nearly all is of liquid drops, whose works were divided by 0.78, the median ratio of the liquids' measured tensions to the calculated surface energies. On 18 pairs, changes were 1.21 J/m² off, against 1.36 for predicting none. All 18 were calculated to wet fully, though 13 were measured at over 90°, perhaps on oxidised faces. Each value is then twice the metal's surface energy, whatever the substrate. With one disputed pair, Cu on TiB₂, the method is no better than predicting no change. The height is unchecked. Those pairs are all on TiB₂, ZrB₂ and HfB₂, so the other borides are unchecked, as are films of Sb, Bi and compounds.", "properties": {"work of adhesion": {"bar": "missed, with an error in a change of 1.21 J/m² where at most 0.45 was allowed, and 55% of signs right where 80% were needed", "least_change_taken_as_resolved": "1.3 J/m²"}}}, "caution": "Some of these results are doubtful; see the notes after them.", "work_of_adhesion_J_per_m2": 0.93, "work_to_part_J_per_m2": 1.7, "work_to_part_before_sides_relax_J_per_m2": 2.1, "work_to_part_by_PET_MAD_J_per_m2": 1.59, "given_back_as_sides_relax_J_per_m2": {"film": 0.37, "ceramic": 0.02}, "contact_angle_degrees": 0, "metal_surface_energy_J_per_m2": 0.47, "ceramic_surface_energy_mean_of_both_faces_J_per_m2": 3.15, "first_layer_above_highest_ceramic_atom_angstrom": 2.1, "first_layer_to_nearest_ceramic_atom": {"Pb–B": {"least_angstrom": 2.4, "mean_angstrom": 2.62, "film_atoms": 10, "film_atoms_near_the_least": 9, "near_means_within_angstrom": 0.35}, "Pb–Ti": {"least_angstrom": 2.83, "mean_angstrom": 3.02, "film_atoms": 10, "film_atoms_near_the_least": 9, "near_means_within_angstrom": 0.35}}, "in_the_top_angstrom_of_a_cell_of_the_bare_face": "4 B and 4 Ti", "area_angstrom2": 117.6, "film_principal_strains": [0.0173, -0.0582], "angle_as_laid_between_film_shortest_in_plane_bond_and_face_shortest_repeat_degrees": 15.1, "k_mesh": [3, 2, 1], "crystals": ["TiB is indexed in Pnma, with a = 6.091 Å, b = 3.044 Å, c = 4.550 Å, as DFT relaxed it. It started from the Crystallography Open Database's entry 9008946, which PET-MAD relaxed first."], "structure_relaxed_by_PET_MAD": {"cell_angstrom": [[-8.612, 4.55, 0.0], [-8.612, -9.1, 0.0], [0.0, 0.0, 28.424]], "elements": ["B", "B", "B", "B", "B", "B", "Ti", "Ti", "Ti", "Ti", "Ti", "Ti", "Ti", "Ti", "Ti", "Ti", "Ti", "Ti", "B", "B", "B", "B", "B", "B", "B", "B", "B", "B", "B", "B", "Ti", "Ti", "Ti", "Ti", "Ti", "Ti", "Ti", "Ti", "Ti", "Ti", "Ti", "Ti", "B", "B", "B", "B", "B", "B", "B", "B", "B", "B", "B", "B", "Ti", "Ti", "Ti", "Ti", "Ti", "Ti", "Ti", "Ti", "Ti", "Ti", "Ti", "Ti", "B", "B", "B", "B", "B", "B", "B", "B", "B", "B", "B", "B", "Ti", "Ti", "Ti", "Ti", "Ti", "Ti", "Ti", "Ti", "Ti", "Ti", "Ti", "Ti", "B", "B", "B", "B", "B", "B", "Pb", "Pb", "Pb", "Pb", "Pb", "Pb", "Pb", "Pb", "Pb", "Pb", "Pb", "Pb", "Pb", "Pb", "Pb", "Pb", "Pb", "Pb", "Pb", "Pb", "Pb", "Pb", "Pb", "Pb", "Pb", "Pb", "Pb", "Pb", "Pb", "Pb", "Pb", "Pb", "Pb", "Pb", "Pb", "Pb", "Pb", "Pb", "Pb", "Pb"], "positions_angstrom": [[-11.131, -2.766, 5.5], [-11.131, -7.316, 5.5], [-11.131, 1.784, 5.5], [-15.437, -4.058, 5.5], [-6.825, 0.492, 5.5], [-6.825, -4.058, 5.5], [-13.141, -3.98, 5.612], [-4.529, 0.57, 5.612], [-4.529, -3.98, 5.612], [-8.835, -2.845, 5.612], [-8.835, -7.394, 5.612], [-8.835, 1.705, 5.612], [-10.568, -0.565, 6.034], [-10.568, -5.115, 6.034], [-1.956, -0.565, 6.034], [-6.262, -6.26, 6.034], [-6.262, 2.84, 6.034], [-6.262, -1.71, 6.034], [-12.479, -1.845, 6.2], [-12.479, -6.395, 6.2], [-3.867, -1.845, 6.2], [-8.173, -4.98, 6.2], [-8.173, 4.12, 6.2], [-8.173, -0.43, 6.2], [-13.329, -2.724, 7.527], [-4.717, 1.826, 7.527], [-4.717, -2.724, 7.527], [-9.023, -4.101, 7.527], [-9.023, -8.651, 7.527], [-9.023, 0.449, 7.527], [-15.293, -3.989, 7.739], [-6.681, 0.561, 7.739], [-6.681, -3.989, 7.739], [-10.987, -2.836, 7.739], [-10.987, -7.386, 7.739], [-10.987, 1.714, 7.739], [-12.69, -0.557, 8.168], [-12.69, -5.107, 8.168], [-4.078, -0.557, 8.168], [-8.384, -6.268, 8.168], [-8.384, 2.832, 8.168], [-8.384, -1.718, 8.168], [-10.354, -0.454, 8.35], [-10.354, -5.004, 8.35], [-1.742, -0.454, 8.35], [-6.048, -6.37, 8.35], [-6.048, 2.729, 8.35], [-6.048, -1.82, 8.35], [-15.47, -2.735, 9.708], [-6.856, 1.817, 9.702], [-6.857, -2.734, 9.698], [-11.16, -4.094, 9.699], [-2.548, 0.463, 9.703], [-11.16, 0.456, 9.709], [-8.823, -4.001, 9.903], [-8.828, -8.546, 9.9], [-8.824, 0.553, 9.897], [-13.13, -2.828, 9.894], [-4.52, 1.73, 9.893], [-4.524, -2.836, 9.892], [-6.227, -5.122, 10.314], [-14.846, -5.109, 10.282], [-6.226, -0.557, 10.295], [-10.535, -1.709, 10.312], [-10.536, -6.262, 10.322], [-1.927, -1.712, 10.296], [-12.486, -0.461, 10.524], [-12.494, -5.006, 10.513], [-3.877, -0.446, 10.506], [-8.186, -6.374, 10.538], [-8.187, 2.726, 10.522], [-8.185, -1.822, 10.52], [-13.336, -4.116, 11.833], [-4.739, 0.445, 11.834], [-4.728, -4.133, 11.851], [-9.032, -2.716, 11.855], [-9.043, -7.276, 11.868], [-9.034, 1.838, 11.85], [-10.962, -3.989, 12.016], [-2.376, 0.55, 12.053], [-10.979, 0.554, 12.061], [-15.286, -2.838, 12.057], [-6.668, 1.73, 12.04], [-6.658, -2.826, 12.015], [-8.38, -5.139, 12.48], [-8.386, 3.968, 12.471], [-8.38, -0.576, 12.449], [-12.687, -1.721, 12.466], [-12.693, -6.247, 12.47], [-4.081, -1.693, 12.408], [-10.363, -1.782, 12.548], [-10.384, -6.328, 12.573], [-1.754, -1.774, 12.504], [-6.055, -5.06, 12.56], [-14.664, -5.049, 12.476], [-6.071, -0.514, 12.514], [-28.076, -1.144, 14.842], [-22.155, -3.96, 14.497], [-22.074, -8.029, 14.497], [-25.715, -3.112, 14.533], [-25.674, -7.504, 14.458], [-23.182, -10.989, 14.911], [-28.166, -5.545, 14.92], [-28.287, -9.566, 14.838], [-17.608, -2.967, 14.538], [-23.386, -0.796, 14.86], [-16.262, -3.872, 17.763], [-21.314, -1.732, 17.691], [-19.698, -4.652, 17.858], [-24.843, -2.751, 17.67], [-23.019, -5.489, 17.534], [-23.108, -8.953, 17.54], [-28.205, -3.581, 17.776], [-26.342, -6.57, 17.633], [-26.505, -9.956, 17.64], [-29.992, -7.429, 17.722], [-26.516, -1.373, 20.447], [-22.21, -3.648, 20.447], [-21.349, -6.833, 20.447], [-25.655, -4.558, 20.447], [-24.794, -7.743, 20.447], [-23.933, -10.928, 20.447], [-29.1, -5.468, 20.447], [-28.239, -8.653, 20.447], [-18.765, -2.738, 20.447], [-23.071, -0.463, 20.447], [-16.612, -3.875, 22.924], [-20.918, -1.6, 22.924], [-20.057, -4.785, 22.924], [-24.363, -2.51, 22.924], [-23.502, -5.695, 22.924], [-22.641, -8.88, 22.924], [-27.808, -3.42, 22.924], [-26.947, -6.605, 22.924], [-26.086, -9.79, 22.924], [-30.392, -7.515, 22.924]]}, "structure_relaxed_by_DFT": {"cell_angstrom": [[-8.612, 4.55, 0.0], [-8.612, -9.1, 0.0], [0.0, 0.0, 28.424]], "elements": ["B", "B", "B", "B", "B", "B", "Ti", "Ti", "Ti", "Ti", "Ti", "Ti", "Ti", "Ti", "Ti", "Ti", "Ti", "Ti", "B", "B", "B", "B", "B", "B", "B", "B", "B", "B", "B", "B", "Ti", "Ti", "Ti", "Ti", "Ti", "Ti", "Ti", "Ti", "Ti", "Ti", "Ti", "Ti", "B", "B", "B", "B", "B", "B", "B", "B", "B", "B", "B", "B", "Ti", "Ti", "Ti", "Ti", "Ti", "Ti", "Ti", "Ti", "Ti", "Ti", "Ti", "Ti", "B", "B", "B", "B", "B", "B", "B", "B", "B", "B", "B", "B", "Ti", "Ti", "Ti", "Ti", "Ti", "Ti", "Ti", "Ti", "Ti", "Ti", "Ti", "Ti", "B", "B", "B", "B", "B", "B", "Pb", "Pb", "Pb", "Pb", "Pb", "Pb", "Pb", "Pb", "Pb", "Pb", "Pb", "Pb", "Pb", "Pb", "Pb", "Pb", "Pb", "Pb", "Pb", "Pb", "Pb", "Pb", "Pb", "Pb", "Pb", "Pb", "Pb", "Pb", "Pb", "Pb", "Pb", "Pb", "Pb", "Pb", "Pb", "Pb", "Pb", "Pb", "Pb", "Pb"], "positions_angstrom": [[-11.131, -2.766, 5.5], [-11.131, -7.316, 5.5], [-11.131, 1.784, 5.5], [-15.437, -4.058, 5.5], [-6.825, 0.492, 5.5], [-6.825, -4.058, 5.5], [-13.141, -3.98, 5.612], [-4.529, 0.57, 5.612], [-4.529, -3.98, 5.612], [-8.835, -2.845, 5.612], [-8.835, -7.394, 5.612], [-8.835, 1.705, 5.612], [-10.568, -0.565, 6.034], [-10.568, -5.115, 6.034], [-1.956, -0.565, 6.034], [-6.262, -6.26, 6.034], [-6.262, 2.84, 6.034], [-6.262, -1.71, 6.034], [-12.479, -1.845, 6.2], [-12.479, -6.395, 6.2], [-3.867, -1.845, 6.2], [-8.173, -4.98, 6.2], [-8.173, 4.12, 6.2], [-8.173, -0.43, 6.2], [-13.329, -2.724, 7.527], [-4.717, 1.826, 7.527], [-4.717, -2.724, 7.527], [-9.023, -4.101, 7.527], [-9.023, -8.651, 7.527], [-9.023, 0.449, 7.527], [-15.293, -3.989, 7.739], [-6.681, 0.561, 7.739], [-6.681, -3.989, 7.739], [-10.987, -2.836, 7.739], [-10.987, -7.386, 7.739], [-10.987, 1.714, 7.739], [-12.69, -0.557, 8.168], [-12.69, -5.107, 8.168], [-4.078, -0.557, 8.168], [-8.384, -6.268, 8.168], [-8.384, 2.832, 8.168], [-8.384, -1.718, 8.168], [-10.354, -0.454, 8.35], [-10.354, -5.004, 8.35], [-1.742, -0.454, 8.35], [-6.048, -6.37, 8.35], [-6.048, 2.729, 8.35], [-6.048, -1.82, 8.35], [-15.484, -2.728, 9.71], [-6.871, 1.826, 9.702], [-6.873, -2.724, 9.693], [-11.176, -4.098, 9.697], [-2.566, 0.456, 9.701], [-11.178, 0.451, 9.703], [-8.852, -3.995, 9.902], [-8.855, -8.545, 9.908], [-8.856, 0.56, 9.906], [-13.159, -2.835, 9.903], [-4.544, 1.724, 9.899], [-4.55, -2.839, 9.9], [-6.246, -5.112, 10.333], [-14.86, -5.106, 10.309], [-6.245, -0.551, 10.316], [-10.553, -1.713, 10.314], [-10.553, -6.262, 10.329], [-1.946, -1.714, 10.3], [-12.506, -0.465, 10.511], [-12.517, -5.006, 10.516], [-3.896, -0.449, 10.502], [-8.2, -6.368, 10.527], [-8.204, 2.731, 10.514], [-8.202, -1.817, 10.515], [-13.336, -4.108, 11.839], [-4.74, 0.44, 11.818], [-4.726, -4.128, 11.832], [-9.037, -2.713, 11.826], [-9.048, -7.267, 11.831], [-9.04, 1.842, 11.828], [-10.974, -3.98, 11.991], [-2.375, 0.56, 12.022], [-10.983, 0.567, 12.018], [-15.286, -2.835, 12.051], [-6.669, 1.718, 12.017], [-6.662, -2.827, 11.994], [-8.388, -5.113, 12.46], [-8.385, 3.975, 12.473], [-8.379, -0.566, 12.45], [-12.688, -1.731, 12.458], [-12.701, -6.25, 12.486], [-4.085, -1.702, 12.423], [-10.378, -1.79, 12.536], [-10.398, -6.339, 12.561], [-1.765, -1.783, 12.494], [-6.068, -5.051, 12.555], [-14.672, -5.044, 12.498], [-6.08, -0.52, 12.529], [-27.99, -1.098, 14.782], [-22.145, -3.985, 14.51], [-22.034, -8.047, 14.481], [-25.676, -3.161, 14.548], [-25.6, -7.495, 14.442], [-23.154, -10.975, 14.878], [-28.238, -5.637, 14.876], [-28.191, -9.482, 14.764], [-17.587, -2.936, 14.484], [-23.382, -0.82, 14.873], [-16.443, -3.906, 17.753], [-21.244, -1.662, 17.614], [-19.909, -4.705, 17.799], [-24.651, -2.718, 17.618], [-23.15, -5.631, 17.378], [-22.972, -9.027, 17.526], [-28.009, -3.605, 17.611], [-26.493, -6.628, 17.554], [-26.495, -9.954, 17.505], [-29.823, -7.436, 17.587], [-26.517, -1.382, 20.266], [-22.211, -3.657, 20.266], [-21.35, -6.842, 20.266], [-25.656, -4.567, 20.266], [-24.795, -7.752, 20.266], [-23.933, -10.937, 20.266], [-29.101, -5.477, 20.266], [-28.24, -8.662, 20.266], [-18.766, -2.747, 20.266], [-23.072, -0.472, 20.266], [-16.613, -3.884, 22.743], [-20.919, -1.61, 22.743], [-20.058, -4.794, 22.743], [-24.364, -2.52, 22.743], [-23.503, -5.704, 22.743], [-22.642, -8.889, 22.743], [-27.809, -3.429, 22.743], [-26.948, -6.614, 22.743], [-26.086, -9.799, 22.743], [-30.393, -7.524, 22.743]]}, "work_of_adhesion_is_capped": "The calculated work to part is larger than the metal's own work of cohesion, so the work of adhesion is the latter. The work to part is the interface's, and a margin of under about 0.1 J/m² doesn't settle which would break first.", "notes_on_the_results": {"warnings": ["The first layer's atoms have moved sideways against one another by 1.0 Å in rms, so that layer has turned or rearranged under the rest of the film, and the results are for that structure. In PET-MAD this placing takes 1.59 J/m² to part, against a median of 1.57 for all 16."]}, "run_times": ["search of a film's placings with PET-MAD (136 atoms): 92 s on 16 vCPUs (Intel Xeon).", "r²SCAN+rVV10 relaxation of a slab, 6 runs (40 to 136 atoms): 44 to 601 s each on 16 vCPUs (Intel Xeon)."]}